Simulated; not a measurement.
{"formula": "Li4FeSi2O7", "space_group": "Cc", "property": "orbital make-up of the electronic states", "method": {"name": "r²SCAN+U (U = 2.5 eV on Fe), with Löwdin's projections of the states", "program": "our DFT code", "known_error": "In our tests on eleven compounds of Cr to Ni, VASP's U, which acts on other orbitals than our DFT code's, gave the d states 1 to 9 points more of the valence edge, in one made the lowest empty state another band's, and moved the d states' centre up by up to 0.4 eV and the anion's p down by up to 0.6 in the five where those were compared, while another choice of orbitals often changes a share by 10 to 60% of itself."}, "notes": ["Our DFT code projects the states on free atoms' orbitals, made orthogonal by Löwdin's method, and our own script averages over energy, so counts and shares are approximate.", "A shell's centre is the mean energy of the middle 80% of its filled states, over all its element's atoms, and its marks are the means around their 10% and 90% points. Its count includes its share of the bonds, so a formally empty shell has one too.", "What a shell has below the lowest energy that is counted, as in the 2s bands of N, O and F, is left out, so its count can be short.", "Energies are from the valence-band top, and states are counted down to −12 eV. A shell may have gaps between its marks, so its centre is a mean and needn't be a level. Weight in a distant band can pull a mark far out, and the centre too.", "The U lowers the filled states of the shell that it acts on and raises the empty ones, so these figures depend on its size.", "The shares of the highest filled and the lowest empty state are means over any states that are degenerate with them. Those within 0.3 eV can differ, since a flatter band nearby can outweigh that state.", "The rest of the states lies in shells that aren't named, such as most elements' outer s, or in no orbital, as between the atoms. Most metals' empty p shells aren't projected on, so their neighbours' counts and shares take in part of that weight.", "The remaining notes are on the crystal's structure and ground state.", "In our tests on oxides, the gap in r²SCAN with a U missed measured ones by 0.5 eV on average, and was about as often too wide as too narrow.", "r²SCAN+U can choose the wrong magnetic order, or give one to a crystal that really has none."], "caution": "The crystal's structure or ground state is in some doubt; see the notes after the results.", "values": {"filled_shells": {"Fe 3d": {"electrons_per_atom": 6.2, "centre_eV": -3.38, "lower_mark_eV": -6.1, "upper_mark_eV": -0.4}, "Si 3p": {"electrons_per_atom": 0.9, "centre_eV": -5.74, "lower_mark_eV": -7.5, "upper_mark_eV": -3.6}, "O 2p": {"electrons_per_atom": 5.2, "centre_eV": -4.14, "lower_mark_eV": -6.8, "upper_mark_eV": -2.2}}, "shares_within_0.3_eV_of_the_valence_band_top_percent": {"Fe 3d": 89, "O 2p": 9, "the rest": 2}, "shares_within_0.3_eV_of_the_conduction_band_bottom_percent": {"Fe 3d": 91, "O 2p": 5, "Si 3p": 1, "the rest": 4}, "shares_of_the_highest_filled_state_percent": {"Fe 3d": 89, "O 2p": 9, "the rest": 2}, "shares_of_the_lowest_empty_state_percent": {"Fe 3d": 80, "O 2p": 5, "Si 3p": 1, "the rest": 15}, "other_spins_edge_below_the_valence_band_top_eV": 1.5, "other_spins_edge_above_the_conduction_band_bottom_eV": 0.09, "top_and_bottom_have_opposite_spins": false}, "structure": {"cell": {"a": 13.196, "b": 5.407, "c": 7.989, "beta": 94.69}, "sites": [["Li", "4a", 0, 0.1476, 0], ["Li", "4a", 0.0697, 0.3224, 0.3537], ["Li", "4a", 0.1993, 0.3397, 0.0701], ["Li", "4a", 0.2735, 0.187, 0.4229], ["Fe", "4a", 0.4265, 0.1624, 0.1488], ["Si", "4a", 0.1407, 0.172, 0.7089], ["Si", "4a", 0.351, 0.3324, 0.7753], ["O", "4a", 0.0534, 0.3163, 0.8069], ["O", "4a", 0.1128, 0.1141, 0.1757], ["O", "4a", 0.1668, 0.3173, 0.5422], ["O", "4a", 0.2492, 0.1859, 0.8425], ["O", "4a", 0.3207, 0.3806, 0.2376], ["O", "4a", 0.3867, 0.1916, 0.6093], ["O", "4a", 0.4412, 0.3149, 0.9252]], "relaxed_in": "r²SCAN+U (U = 2.5 eV on Fe)", "starting_structure": "a calculated one from the Materials Project"}, "ground_state": {"method": "r²SCAN+U", "program": "our DFT code", "energy_above_hull_meV_per_atom": 13, "magnetic_order": "ferromagnetic", "kind_of_order_is_decided_in_this_method": false}, "notes_on_the_results": {"notes": ["The remaining notes are on the crystal's structure and ground state.", "The magnetic order is undecided, since the lowest states are too close to rank with confidence.", "The electrons with a U may settle in several states, and this is the lowest that a search found in this cell."]}, "run_times": {"this_property": ["Our DFT code, r²SCAN+U single point with density of states (28 atoms, 100 k-points, 847-point k-mesh for the density of states, spin-polarised): 5.8 min on 16 vCPUs (Intel Xeon)."]}}